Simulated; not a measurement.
{"formula": "BaSrZn2O2Se2", "space_group": "P3m1", "property": "dielectric response", "method": {"name": "r²SCAN perturbation theory, at 0 K", "program": "dft", "known_error": "In our tests against measurements, in r²SCAN, electronic permittivities of main-group and closed-shell compounds were typically 4% too high (65 crystals), and static ones under 20 were 4% off (85, mostly measured at room temperature)."}, "notes": ["The indices and the reflectance, at normal incidence, hold well below the gap and above the vibrations, and the polarisability is by Clausius and Mossotti's relation. A single permittivity is a mean over directions, and the single index and the reflectance follow from the mean electronic permittivity. The principal indices are listed lowest first, and the birefringence is their spread.", "Tensors have x along a and y in the plane of a and b, and a Born tensor is that of the atom at its site's listed position, with a row for each direction of the field. An element's sites are numbered in the structure's order.", "The listed frequencies are harmonic, at Γ and transverse, with each degenerate set given once. Stability away from Γ wasn't calculated.", "The static permittivity is for a cell that keeps its shape, so it leaves out any part from a piezoelectric strain.", "The remaining notes are on the crystal's structure and ground state.", "The gap in r²SCAN is typically 20 to 30% too narrow, by our tests."], "values": {"static_permittivity": 10.9, "electronic_permittivity": 4.88, "ionic_permittivity": 6.06, "refractive_index": 2.21, "principal_refractive_indices": [2.045, 2.287, 2.287], "birefringence": 0.242, "reflectance_below_the_gap": 0.142, "electronic_polarisability_Å3_per_formula_unit": 23.5, "static_permittivity_tensor": [[11.9, 0, 0], [0, 11.9, 0], [0, 0, 9.01]], "electronic_permittivity_tensor": [[5.23, 0, 0], [0, 5.23, 0], [0, 0, 4.18]], "born_charges_e": [{"site": "Ba", "mean": 2.7, "tensor": [[2.75, 0, 0], [0, 2.75, 0], [0, 0, 2.61]]}, {"site": "Sr", "mean": 2.51, "tensor": [[2.44, 0, 0], [0, 2.44, 0], [0, 0, 2.64]]}, {"site": "Zn1", "mean": 2.03, "tensor": [[2.24, 0, 0], [0, 2.24, 0], [0, 0, 1.6]]}, {"site": "Zn2", "mean": 2.07, "tensor": [[2.25, 0, 0], [0, 2.25, 0], [0, 0, 1.71]]}, {"site": "O1", "mean": -2.39, "tensor": [[-2.21, 0, 0], [0, -2.21, 0], [0, 0, -2.75]]}, {"site": "O2", "mean": -2.59, "tensor": [[-2.51, 0, 0], [0, -2.51, 0], [0, 0, -2.74]]}, {"site": "Se1", "mean": -2.16, "tensor": [[-2.49, 0, 0], [0, -2.49, 0], [0, 0, -1.5]]}, {"site": "Se2", "mean": -2.17, "tensor": [[-2.47, 0, 0], [0, -2.47, 0], [0, 0, -1.58]]}], "infrared_active_frequencies_cm-1": [49, 69, 87, 91, 118, 130, 157, 159, 192, 200, 301, 313, 535, 598], "permittivity_that_each_adds": [0.0, 0.03, 0.22, 0.04, 0.44, 0.8, 1.66, 0.98, 0.0, 0.0, 1.02, 0.54, 0.33, 0.0], "other_optical_frequencies_cm-1": [], "highest_polar_longitudinal_frequency_cm-1": 600}, "structure": {"cell": {"a": 4.091, "c": 12.048}, "sites": [["Ba", "1a", 0, 0, 0], ["Sr", "1b", "1/3", "2/3", 0.4996], ["Zn", "1c", "2/3", "1/3", 0.2891], ["Zn", "1c", "2/3", "1/3", 0.7716], ["O", "1c", "2/3", "1/3", 0.4456], ["O", "1c", "2/3", "1/3", 0.9285], ["Se", "1a", 0, 0, 0.6974], ["Se", "1b", "1/3", "2/3", 0.2145]], "relaxed_in": "r²SCAN", "starting_structure": "a calculated one from the Open Quantum Materials Database"}, "ground_state": {"method": "r²SCAN", "program": "dft", "energy_above_hull_meV_per_atom": 24, "magnetic_order": "none"}, "notes_on_the_results": {"notes": ["Of the 6.06 that the ions add to the mean permittivity, 1.66 comes from the vibration at 157 cm⁻¹ (kinetic energy 52% Zn and 48% Se), 1.02 from that at 301 cm⁻¹ (93% O) and 0.98 from that at 159 cm⁻¹ (52% Zn and 48% Se). The lowest vibration that adds 0.1 or more is at 87 cm⁻¹ (48% Sr, 21% Zn and 20% Se), and adds 0.22. The polar vibrations' mean frequency, weighted by what each adds and taken over inverse squares, is 160 cm⁻¹.", "The lowest optical vibration's kinetic energy is 28% Zn, 26% Se, 25% Ba and 16% Sr, and the highest one's 87% O and 12% Zn."]}, "run_times": {"this_property": ["r²SCAN DFPT Γ-point phonons, permittivity and Born charges with their ground state (8 atoms, 144 k-points, further k-points of its own for the field's response): 45 s on 16 vCPUs (AMD EPYC)."]}}